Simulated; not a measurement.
{"material": "rutile TiO₂ with 2 Sc for Ti and 1 O vacancy in 16 formula units, in the lowest arrangement found, stress-free", "wanted": "its energy against competing phases", "series": ["rutile TiO₂ with 2 M for Ti and 1 O vacancy in 16 formula units, in the lowest arrangement found, stress-free: M changes", "rutile TiO₂ with n times 2 Sc for Ti and 1 O vacancy, in the lowest arrangement found, stress-free: the share changes", "rutile TiO₂ with 2 Sc for Ti in 16 formula units, made neutral, in the lowest arrangement found, stress-free: what makes it neutral changes"], "method": "Plane-wave PAW DFT in VASP 6.6.1 (a patched build, r10), at 0 K and without spin, in a neutral periodic cell, Ti₁₄Sc₂O₃₁. It has a cutoff of 600 eV, mostly the GW potentials, a correction for Pulay stress, and 8 k-points, moved a quarter of a step off Γ. The learned potential PET-MAD relaxed all 44 distinct arrangements of the added and missing atoms. It then searched for distortions from 218 shaken starts, and PBEsol relaxed its lowest 6 minima and went on from the lowest. The arrangements had two searches, of which the second and longer favoured symmetric ones, and replaced the first only if PBEsol put it 3 meV per formula unit lower. As the cell repeats, its added Sc atoms form endless rows of sites under 4.7 Å apart. Each functional relaxed the atoms and the lattice itself, and went on downhill wherever a vibration at Γ was unstable, alone or with a strain, whose stiffness was taken from the learned potential. So only distortions with this cell's period were tried. Each other phase has its own search and relaxations, in a cell and on a k-mesh of its own. The α-PbO₂-type and brookite cells had no test of their vibrations in DFT. HSE06's energies are for the r²SCAN+rVV10 structures, as PBEsol's on a fine k-mesh plus the hybrid's change from it on a coarse one.", "definitions": "A formula unit is that of the undoped host, TiO₂, with its share of any added or missing atoms. Energies have no zero-point or thermal part, and no surfaces. A cell's framework is the bonds of the cations on Ti's sites, up to 1.3 times each one's mean length. The cell counts as its phase while it keeps most of the ideal framework's bonds, gains few others, and keeps roughly its shape, so it may be tilted, distorted, or rebuilt around a dopant. Coordinations are Hoppe's effective ones.", "known_errors": ["Against measurements, where the first method is judged by marks that were set beforehand.", "The enthalpy from undoped rutile to anatase, brookite and α-PbO₂-type TiO₂, in r²SCAN+rVV10, PBEsol, the LDA and HSE06: 3 changes are off by 169%, 287%, 240% and 305% of their mean size (mark 50%); the sign is right in 0, 0, 0 and 0 of 3 (mark 100%). That misses.", "Every method here puts undoped anatase, brookite and α-PbO₂-type TiO₂ below rutile, though all three are measured to lie above it.", "In four cases, finer k-meshes moved these energies by up to 1.5 meV per formula unit (6% of that difference), and HSE06's by up to 4 meV (1% of that one).", "A doped cell is one arrangement, and not an average over them. So the arrangement, and the cell's shape, can decide the sign of a change, and of a trend with the share.", "The learned potential slightly favours polar forms. Of the first 135 cells that were searched again from another seed, two ended lower, by 1 and 4 meV per formula unit. "], "the anatase phase's energy over the rutile one's, in meV per formula unit": {"r²SCAN+rVV10": 10.5, "PBEsol": -44.7, "LDA": -18.2, "HSE06": -72.7, "methods_agree_on_the_sign": "no"}, "the α-PbO₂-type phase's energy over the rutile one's, in meV per formula unit": {"r²SCAN+rVV10": 4.4, "PBEsol": 8.7, "LDA": 0.7, "HSE06": 23.6, "methods_agree_on_the_sign": "too close to tell"}, "the brookite phase's energy over the rutile one's, in meV per formula unit": {"r²SCAN+rVV10": -16.3, "PBEsol": -42.3, "LDA": -29.7, "HSE06": -46.7, "methods_agree_on_the_sign": "yes"}, "changes": {"from": "rutile TiO₂, stress-free", "the anatase phase's energy over the rutile one's, in meV per formula unit": {"r²SCAN+rVV10": 14.8, "PBEsol": 18.1, "LDA": 16.4, "HSE06": 18.6, "methods_agree_on_the_sign": "yes"}, "the α-PbO₂-type phase's energy over the rutile one's, in meV per formula unit": {"r²SCAN+rVV10": 31.0, "PBEsol": 31.1, "LDA": 29.2, "HSE06": 29.8, "methods_agree_on_the_sign": "yes"}, "the brookite phase's energy over the rutile one's, in meV per formula unit": {"r²SCAN+rVV10": -0.6, "PBEsol": -1.0, "LDA": 1.7, "HSE06": -5.9, "methods_agree_on_the_sign": "no"}}, "each_phase_in_r²SCAN+rVV10": {"rutile": {"space_group": "P1", "a_b_c_A": [4.607, 4.615, 2.999], "volume_per_formula_unit_A3": 31.86, "mean_bond_A_and_coordination": {"Ti": [1.936, 5.5], "Sc": [2.089, 6.0]}, "framework's_bonds": {"ideal": 93, "lost": 0, "new": 0}, "largest_shift_from_an_ideal_site_A": 0.41, "HSE06_gap_eV": 3.65}, "anatase": {"space_group": "Pm", "a_b_c_A": [3.786, 3.793, 9.717], "volume_per_formula_unit_A3": 34.89, "mean_bond_A_and_coordination": {"Sc": [2.077, 5.6], "Ti": [1.933, 5.7]}, "framework's_bonds": {"ideal": 93, "lost": 0, "new": 0}, "largest_shift_from_an_ideal_site_A": 0.44, "HSE06_gap_eV": 3.84}, "α-PbO₂-type": {"space_group": "P1", "a_b_c_A": [4.586, 5.506, 4.949], "volume_per_formula_unit_A3": 31.24, "mean_bond_A_and_coordination": {"Ti": [1.928, 5.3], "Sc": [2.103, 5.8]}, "framework's_bonds": {"ideal": 93, "lost": 0, "new": 0}, "largest_shift_from_an_ideal_site_A": 0.35, "HSE06_gap_eV": 4.15}, "brookite": {"space_group": "P1", "a_b_c_A": [9.282, 5.499, 5.18], "volume_per_formula_unit_A3": 33.05, "mean_bond_A_and_coordination": {"Ti": [1.924, 5.4], "Sc": [2.083, 5.9]}, "framework's_bonds": {"ideal": 93, "lost": 1, "new": 0}, "largest_shift_from_an_ideal_site_A": 0.39, "HSE06_gap_eV": 4.16}}, "run_times": ["a search with the learned potential PET-MAD, 4 runs (47 atoms): 171 to 501 s each on 16 vCPUs (AMD EPYC, Intel Xeon).", "a search with the learned potential PET-MAD, 4 runs (47 atoms): 399 to 545 s each on 32 vCPUs (AMD EPYC).", "PBEsol relaxation in VASP, 26 runs (47 atoms): 98 to 5,968 s each on 32 vCPUs (AMD EPYC, Intel Xeon).", "PBEsol forces on displaced atoms in VASP, 30 runs (47 atoms): 1,153 to 2,788 s each on 32 vCPUs (AMD EPYC, Intel Xeon).", "r²SCAN+rVV10 relaxation in VASP, 6 runs (47 atoms): 553 to 2,005 s each on 32 vCPUs (AMD EPYC).", "PBEsol permittivity and Born charges by perturbation theory in VASP, 3 runs (47 atoms): 1,769 to 3,665 s each on 32 vCPUs (AMD EPYC, Intel Xeon).", "r²SCAN+rVV10 forces on displaced atoms in VASP, 17 runs (47 atoms): 940 to 1,860 s each on 32 vCPUs (AMD EPYC, Intel Xeon).", "r²SCAN+rVV10 relaxation under constant forces in VASP, 7 runs (47 atoms): 2,276 to 3,340 s each on 32 vCPUs (AMD EPYC).", "r²SCAN+rVV10 levels on a fine mesh in VASP (47 atoms): 1,183 s on 32 vCPUs (Intel Xeon).", "PBEsol relaxation under constant forces in VASP, 5 runs (47 atoms): 661 to 1,315 s each on 32 vCPUs (AMD EPYC).", "PBEsol levels on a fine mesh in VASP, 5 runs (47 atoms): 495 to 1,523 s each on 32 vCPUs (AMD EPYC, Intel Xeon).", "LDA relaxation in VASP, 4 runs (47 atoms): 246 to 725 s each on 32 vCPUs (AMD EPYC, Intel Xeon).", "LDA forces on displaced atoms in VASP, 11 runs (47 atoms): 156 to 2,035 s each on 32 vCPUs (AMD EPYC, Intel Xeon).", "LDA permittivity and Born charges by perturbation theory in VASP (47 atoms): 3,137 s on 32 vCPUs (AMD EPYC).", "LDA relaxation under constant forces in VASP, 4 runs (47 atoms): 547 to 1,373 s each on 32 vCPUs (AMD EPYC, Intel Xeon).", "LDA levels on a fine mesh in VASP (47 atoms): 1,068 s on 32 vCPUs (AMD EPYC).", "HSE06 single point in VASP, 4 runs (47 atoms): 912 to 2,026 s each on 32 vCPUs (AMD EPYC, Intel Xeon).", "dielectric-dependent hybrid single point in VASP (47 atoms): 1,817 s on 32 vCPUs (AMD EPYC)."]}